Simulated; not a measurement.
{"formula": "Ti3SnO8", "space_group": "Immm", "property": "electric field gradients and quadrupole couplings", "method": {"name": "r²SCAN", "program": "dft", "known_error": "In our tests on 74 crystals, 83 quadrupole couplings of various elements lay typically 10% from the measured ones, and within 25% four times in five, though small ones can be far off."}, "notes": ["The gradients are for atoms at rest. Vzz is the tensor's principal value of largest size. A coupling is the size of eQVzz/h, for the isotope's tabulated quadrupole moment Q (Stone, IAEA, INDC(NDS)-0833, 2021). A site's number counts its element's sites in the structure's order.", "Spin–orbit coupling is left out, which can move the gradients at and beside Sn. In our tests it moved some heavy elements' by next to nothing, and Bi's in Bi₂Se₃ by over half.", "The remaining notes are on the crystal's structure and ground state.", "Another structure of this formula, one from Alexandria in space group P2, lies 14 meV per atom below the crystal.", "The gap in r²SCAN is typically 20 to 30% too narrow, by our tests."], "caution": "Some of these results are doubtful; see the notes after them.", "values": {"sites": {"Ti1": {"Vzz_1e21_V_per_m2": 3.19, "asymmetry": 0.72, "Vzz_axis": "along c (towards a neighbouring O)", "isotope": "49Ti", "quadrupole_coupling_size_MHz": 19.0, "highest_NQR_line_MHz": 3.86}, "Ti2": {"Vzz_1e21_V_per_m2": 2.01, "asymmetry": 0.95, "Vzz_axis": "along c", "isotope": "49Ti", "quadrupole_coupling_size_MHz": 12.0, "highest_NQR_line_MHz": 2.32}, "Sn": {"Vzz_1e21_V_per_m2": 3.62, "asymmetry": 0.67}, "O1": {"Vzz_1e21_V_per_m2": -2.62, "asymmetry": 0.88, "isotope": "17O", "quadrupole_coupling_size_MHz": 1.62, "highest_NQR_line_MHz": 0.438}, "O2": {"Vzz_1e21_V_per_m2": 6.02, "asymmetry": 0.89, "isotope": "17O", "quadrupole_coupling_size_MHz": 3.73, "highest_NQR_line_MHz": 1.0}, "O3": {"Vzz_1e21_V_per_m2": -4.62, "asymmetry": 0.93, "isotope": "17O", "quadrupole_coupling_size_MHz": 2.86, "highest_NQR_line_MHz": 0.765}}}, "structure": {"cell": {"a": 6.032, "b": 6.565, "c": 6.568}, "sites": [["Ti", "2a", 0, 0, 0], ["Ti", "4f", 0.2513, 0.5, 0], ["Sn", "2b", 0, 0.5, 0.5], ["O", "4i", 0, 0, 0.3072], ["O", "4j", 0.5, 0, 0.3105], ["O", "8n", 0.2384, 0.1997, 0]], "relaxed_in": "r²SCAN", "starting_structure": "an ordered model of a disordered alloy, made by putting other elements into a structure from the Materials Project or the Crystallography Open Database and relaxing it with the learned potential PET-OMat"}, "ground_state": {"method": "r²SCAN", "program": "dft", "energy_above_hull_meV_per_atom": 37, "magnetic_order": "none"}, "notes_on_the_results": {"notes": ["Where the asymmetry is near 1, Vzz's sign and axis say little."]}, "run_times": {"this_property": ["r²SCAN single point with electric field gradients (12 atoms, 288 k-points): 9 s on 4 vCPUs (AMD EPYC)."]}}